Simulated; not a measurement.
{"step": "MoCl4* → MoCl3* + Cl*", "covered_by": "NH*, 14 in the cell, or 12.6 a nm²", "face": "Mo(321)", "about": "Part of a network of reactions for the thermal atomic layer deposition of Mo on itself. The slab was cut from the crystal at rev-vdW-DF2's lattice (a = 3.149 Å), and is 8.2 Å thick, with its lowest 45% of atoms held. It has narrow (110) terraces, between close-packed steps. In rev-vdW-DF2's tests of this slab with Cl, CO and an adatom, a finer k-mesh than the energies' moved an energy of adsorption by up to 0.02 eV (0.9%), a wider cell (where the site was the same) by 0.010 eV (0.5%), and more held layers by 0.007 eV (0.4%), where the percentages are of those energies' mean size.", "method": "Plane-wave PAW DFT in our DFT code. rev-vdW-DF2 made the structures and vibrations, from starts that learned potentials proposed, and r²SCAN+rVV10, optB88-vdW and RPBE are single points on those structures. optB88-vdW is close kin to rev-vdW-DF2, so their agreement shows little. RPBE has no dispersion, so it binds large fragments too weakly, to the slab and to each other. A star marks what is adsorbed. Energies are electronic, with no zero-point energy unless they say so. PET-MAD ran with D3 dispersion. The slab is Mo66, with its lowest 30 atoms held, in a cell of 1.11 nm² by 25 Å, with a dipole correction. Its k-mesh is 2×2 shifted for structures and 3×3 for energies, which are extrapolated from a Gaussian smearing of 0.2 eV. Each energy had a search for lower electronic states. rev-vdW-DF2's also tested for a magnet, and the other methods have spin only where it found one. In a bond or a structure the slab's atoms are marked (s) and the layer's (l), and z is from the slab's highest atom under the layer alone. Atoms count as bonded within 1.22 times the sum of their covalent radii plus 0.1 Å, and hollows of different stacking aren't told apart. Wavenumbers are with the slab held still, so by the reduced mass the stretch of a bond to one of its atoms is too low, by up to about half where that atom is much the lighter. The layer is held still too, so the stretch of a heavy atom's bond to one of its light atoms can be several times too low. The layer's copies are spectators, and whatever the equation names is added to them. Every structure has that same count, which stay whole on the slab but are arranged anew, and its energy is taken against the layer alone, as its own search arranged it, which needn't be the lowest way. What is added can squeeze the spectators into the rest of a small cell, which can cost more than on a wide face at this coverage. Only a metal atom that is added, bare or in a complex, may bond to spectators, and not if one of its ligands is their like. Any other bond to one counts as another species, and so as another step. Whether such a layer would form, or last at a process's temperature, isn't tested here. Each reactant and product is at its lowest found, in a cell of its own with the whole layer. But MoCl4* was sought by landing the free molecule, so a lower form may lie behind a barrier. A path may pass through such a form, and the values still count from the given one.", "the_layer_alone_in_rev-vdW-DF2": {"copies_by_their_bonds": {"N to 3 Mo": 6, "N to 4 Mo": 6, "N to 2 Mo": 2}}, "search": "The learned potential PET-MAD began 18 scans and 40 guesses with the bonds half made, tried tops in 64 further arrangements of the spectators, and refined the lowest. DFT tried 2 of its lowest paths, and a lower one may exist. Moves between sites, of the spectators too, are taken to be faster than the step.", "known_errors": ["Against 15 barriers of small molecules on Ru, Rh, Ir and NiAl, derived from measurements (three are those of functionals that match molecular beams, one of them RPBE), the mean absolute error was 0.41 eV (46% of the mean size) in rev-vdW-DF2, 0.50 (55%) in r²SCAN+rVV10, 0.35 (39%) in optB88-vdW and 0.16 (18%) in RPBE. On average rev-vdW-DF2 put the 7 from the gas 0.56 eV (77%) too low, the 5 splittings on the surface 0.29 eV (31%) too low and the 3 recombinations 0.28 eV (22%) too high. In rev-vdW-DF2, 29 differences between them of over 0.2 eV (0.87 on average) were 58% off, and 86% had the right sign. So rev-vdW-DF2 missed our pass mark (0.2 eV and 25%, with differences under 50% off and 85% right in sign). RPBE met it. Trends between faces are barely tested. No measured case had a halogen, a precursor or a large ligand, or was on Mo or a silicide.", "In all 26 whole reactions that were checked against tabulated enthalpies (of metal halides, carbonyls and RuO₄), all four methods put the way from the gaseous precursor to the film too far uphill, by a mean 1.6 to 1.9 eV a molecule (47% to 57% of the mean size). Their spread doesn't show this error, and how it's shared among the steps is unknown.", "That check is of clean faces. Among spectators only two values were checked, water's binding among O on Ru and CO's barrier to burning among O on Rh (with 0.44 of a layer, against the measured 0.5), and the mean absolute error was 0.18 eV (20% of the mean size) in rev-vdW-DF2, 0.33 (37%) in r²SCAN+rVV10, 0.18 (21%) in optB88-vdW and 0.27 (30%) in RPBE. These are too few for a pass.", "A lower arrangement may exist. A fragment that is no step's reactant has seldom had such a start.", "Of 161 random states and tops on covered faces, a search twice as long from another seed found one lower by over 0.1 eV for 29 (18%), by 1.12 eV at most, and only a higher one for 25. It found one for 1 of the 2 that had none.", "In 14 random cases with no spin in the narrower cells, VASP's r²SCAN+rVV10 gave the saddles' heights over their two ends within 0.008 eV of this program's on average (1.0% of their mean size), and 0.04 eV at worst."], "outcome": "The top is a saddle that was converged on DFT's forces, with a negative curvature along its mode. DFT relaxations from its two sides gave the structures before and after it. Those could stop at 0.05 eV/Å, so either may be a shelf and no true minimum.", "top_above_the_reactants_eV": {"covered": {"rev-vdW-DF2": 0.93, "r²SCAN+rVV10": 1.15, "optB88-vdW": 0.97, "RPBE": 0.98, "range": "0.22 eV, 22% of their mean size (0.22 eV without RPBE)"}, "clean": {"rev-vdW-DF2": 0.06, "r²SCAN+rVV10": 0.05, "optB88-vdW": 0.07, "RPBE": 0.13}}, "top_above_the_free_molecule_eV": {"covered": {"rev-vdW-DF2": -3.76, "r²SCAN+rVV10": -3.91, "optB88-vdW": -3.75, "RPBE": -1.74, "range": "2.17 eV, 66% of their mean size (0.16 eV without RPBE)", "signs": "agree"}, "clean": {"rev-vdW-DF2": -5.91, "r²SCAN+rVV10": -6.16, "optB88-vdW": -5.82, "RPBE": -3.73}}, "rise_of_the_top_from_the_clean_face_eV": {"rev-vdW-DF2": 2.14, "r²SCAN+rVV10": 2.24, "optB88-vdW": 2.07, "RPBE": 1.99, "range": "0.25 eV, 12% of their mean size (0.17 eV without RPBE)", "signs": "agree"}, "rates": {"about": "By transition-state theory, at kT/h over the highest in free energy of the top and the two sides, with no tunnelling, diffusion or count of equivalent paths. Where two fragments meet, a constant is per site, and is to be multiplied by both coverages. The adsorbate's atoms vibrate harmonically on a rigid slab, with imaginary modes and those under 50 cm⁻¹ raised to that, which understates the entropy of what is loosely bound. They leave out the layer's own vibrations and the entropy of its arrangements. The products apart have no energy here, so no rise to them is counted.", "°C": [200, 300, 400], "forward": {"rev-vdW-DF2_zero_point_change_to_the_top_eV": -0.01, "rev-vdW-DF2_prefactor_over_the_top_at_300_°C_per_s": "3.3e+12", "log10_rate_constant_per_s": {"rev-vdW-DF2": [2.7, 4.4, 5.7], "r²SCAN+rVV10": [0.4, 2.5, 4.0], "optB88-vdW": [2.2, 4.1, 5.3], "RPBE": [2.2, 4.0, 5.3], "range": [2.3, 1.9, 1.7], "range_without_RPBE": [2.3, 1.9, 1.7]}}, "from_the_gas": {"about": "Of an ideal gas that is trapped at every collision, and then either leaves or takes this step, on 15 sites a nm². It assumes a free way to where the path begins, which may be a ready hole in the layer, so the real chance may be orders of magnitude lower.", "collisions_per_site_and_s_at_10_Pa": [5200.0, 4800.0, 4400.0], "log10_chance_per_collision_if_the_way_in_is_free": {"rev-vdW-DF2": [0.0, 0.0, 0.0], "r²SCAN+rVV10": [0.0, 0.0, 0.0], "optB88-vdW": [0.0, 0.0, 0.0], "RPBE": [0.0, 0.0, 0.0], "range": [0.0, 0.0, 0.0], "range_without_RPBE": [0.0, 0.0, 0.0]}}}, "in_rev-vdW-DF2": {"apart": {"MoCl4*": "Mo to 2 Mo; Cl to 2 Mo (×2)"}, "along_the_path": {"before": {"eV_against_the_top_on_the_structures_mesh": -0.88, "parting_Mo1–Cl4_Å": 2.59, "bonded": "Mo to 2 Mo; Cl to 2 Mo (×2)"}, "top": {"eV_against_the_top_on_the_structures_mesh": 0.0, "parting_Mo1–Cl4_Å": 3.24, "bonded": "Mo to 2 Mo; Cl to 2 Mo (×2); Mo to a spectator's N (×2)"}, "after": {"eV_against_the_top_on_the_structures_mesh": -0.37, "parting_Mo1–Cl4_Å": 3.48, "bonded": "Mo to 3 Mo; Cl to 2 Mo (×2); Mo to a spectator's N (×2)"}}, "at_the_top": {"bonds_to_the_slab_Å": {"Mo1–Mo(s)": [2.43, 2.5], "Cl4–Mo(s)": [2.45, 2.63], "Cl5–Mo(s)": [2.57, 2.67]}, "own_bonds_Å": {"Mo1–Cl2": 2.33, "Mo1–Cl3": 2.44, "Mo1–Cl5": 2.59}, "bader_charge_e": -1.13, "bader_charges_e": {"Mo1": 1.17, "Cl2": -0.55, "Cl3": -0.62, "Cl4": -0.57, "Cl5": -0.56}, "work_function_eV": {"the_layer_alone": 3.3, "with_it": 4.56}, "wavenumbers_cm-1": "44i 70 83 92 98 123 125 146 155 172 197 237 260 283 329", "to_the_nearest_spectators_Å": ["Mo1–N(l) 2.34", "Mo1–N(l) 2.63", "Cl2–H(l) 2.57"], "structure_Å": "Mo1 0.00 0.00 1.98; Cl2 1.66 1.27 3.00; Cl3 -1.42 -1.26 3.50; Cl4 2.85 -1.54 1.99; Cl5 -1.30 2.23 2.15; Mo(s) -0.67 1.11 -0.08; Mo(s) 1.36 -0.70 -0.01; Mo(s) 3.38 -2.66 -0.12; Mo(s) -2.73 3.03 0.03; N(l) -0.14 -1.98 0.75; N(l) -2.21 -0.22 0.56; H(l) 2.94 1.13 0.77"}}, "doubts": ["The barrier to getting through the layer from the gas has no estimate here, and may be what limits this step.", "Some of these results are doubtful; see the notes after them."], "notes_on_the_results": {"doubts": ["On PET-MAD 10 of 56 starts of MoCl4* broke up, so it may split where it reaches the slab, as most of those starts put it in a ready hole in the layer. Its state is only the lowest that stayed whole.", "In rev-vdW-DF2 1 of 5 starts of MoCl4* on the clean face didn't stay as they were. The lowest of those became MoCl2* + 2 Cl*, 1.58 eV below the given state, which may be short-lived.", "On PET-MAD 82 of 112 starts of MoCl4* on the clean face broke up, so it may split as it lands. Its state is only the lowest that stayed whole."]}, "run_times": ["a search for a fragment's layers with the learned potential PET-MAD (114 atoms): 2,376 s on 16 vCPUs (AMD EPYC).", "anneals by molecular dynamics, and relaxations with a learned potential, and not DFT (94 atoms): 99 s on one shared H100.", "relaxations with a learned potential, and not DFT (94 atoms): 1 s on one shared H100.", "rev-vdW-DF2 relaxation of a slab in our DFT code, 4 runs (94 atoms): 85 to 235 s each on 16 vCPUs (AMD EPYC).", "rev-vdW-DF2 single point on a slab in our DFT code, with a search for lower electronic states, 3 runs (94 to 99 atoms): 27 to 506 s each on 16 vCPUs (AMD EPYC).", "a search for a fragment's poses with the learned potential PET-MAD (71 atoms): 884 s on 16 vCPUs (AMD EPYC).", "a search for a step's saddles with the learned potential PET-MAD, 2 runs (71 to 99 atoms): 1,117 to 2,582 s each on 16 vCPUs (AMD EPYC, Intel Xeon).", "a search for a fragment's poses among spectators with the learned potential PET-MAD (99 atoms): 756 s on 16 vCPUs (AMD EPYC).", "rev-vdW-DF2 search for a saddle and its ends in our DFT code, with the learned potential PET-MAD choosing the steps (99 atoms): 752 s on 16 vCPUs (AMD EPYC).", "r²SCAN+rVV10 single point on a slab in our DFT code, with a search for lower electronic states, 2 runs (94 to 99 atoms): 250 to 308 s each on 16 vCPUs (AMD EPYC).", "optB88-vdW single point on a slab in our DFT code, with a search for lower electronic states, 2 runs (94 to 99 atoms): 75 to 122 s each on 16 vCPUs (AMD EPYC, Intel Xeon).", "RPBE single point on a slab in our DFT code, with a search for lower electronic states, 2 runs (94 to 99 atoms): 61 to 96 s each on 16 vCPUs (AMD EPYC, Intel Xeon).", "rev-vdW-DF2 force constants of an adsorbate by finite differences in our DFT code (99 atoms): 548 s on 16 vCPUs (Intel Xeon)."]}